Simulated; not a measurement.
{"formula": "AcAg2F6", "space_group": "C2/m", "property": "relaxed structure and formation energy", "method": {"name": "r²SCAN", "program": "dft", "known_error": "On oxides and halides in our tests, it missed measured formation enthalpies by 0.07 eV per atom and volumes by 1% on average."}, "notes": ["A learned potential took the relaxation's first steps, and DFT finished it. No distortion of lower symmetry was looked for, except any that an order of spins or orbitals brings, so the crystal may be unstable against one.", "The values with spin–orbit coupling rest on a further run, with no atom moved and the spins started along c. All the others leave it out.", "The hull is built from a list of measured and predicted phases of these elements, in the same method. Most of those were relaxed by a learned potential and then loosely by DFT, which in a few left the potential's cell as it was.", "In our tests the cohesive energies of 22 transition metals missed by 0.4 eV per atom on average, and a compound carries its elements' errors in proportion.", "The states at the Fermi level are averaged over about 0.1 eV.", "A label such as F1 counts that element's sites, in the structure's order.", "The formation energy is relative to fcc Ag, fcc Ac and F₂ molecules.", "Our list of phases has no other structure of this formula, so none was compared.", "Actinium has no stable isotope, so this crystal is radioactive.", "Without a U, r²SCAN can turn an insulating oxide or halide with moments into a metal.", "r²SCAN can give a metal moments that are too large, or that the real one lacks, and can choose the wrong order."], "values": {"formation_energy_eV_per_atom": -2.672, "energy_above_hull_meV_per_atom": 66, "cohesive_energy_eV_per_atom": 4.29, "band_gap_eV": 0.0, "states_at_fermi_level_per_eV_per_atom": 0.32, "unenhanced_sommerfeld_coefficient_mJ_per_K2_per_mol_of_atoms": 0.76, "density_g_per_cm3": 6.56, "volume_Å3_per_atom": 15.66, "magnetic_order": "ferromagnetic", "kind_of_order_is_decided_in_this_method": true, "net_moment_μB_per_formula_unit": 1.0, "formation_energy_with_spin_orbit_eV_per_atom": -2.67, "band_gap_with_spin_orbit_eV": 0.0, "states_at_fermi_level_with_spin_orbit_per_eV_per_atom": 0.33, "dimensions_of_bonding": 3, "is_polar": false, "nearest_neighbours_Å": {"Ag–F": 2.14, "Ac–F": 2.59}, "neighbours": {"Ag": "6 F at 2.14 to 2.45 Å and 2 Ag at 2.94 Å", "Ac": "10 F at 2.59 to 2.68 Å", "F1": "1 Ag at 2.14 Å and 2 Ac at 2.59 and 2.64 Å", "F2": "4 Ag (1 at 2.36, 2 at 2.43 and 1 at 2.45 Å) and 1 Ac at 2.68 Å", "F3": "1 Ag at 2.14 Å and 2 Ac at 2.60 Å"}, "lowest_mixture_of_other_formulas": [{"formula": "AcF3", "space_group": "P6_3cm", "share_of_atoms": 0.444, "formation_energy_eV_per_atom": -4.577, "structure_is_by_analogy": true}, {"formula": "Ag3F4", "space_group": "I-42d", "share_of_atoms": 0.389, "formation_energy_eV_per_atom": -1.241, "structure_is_by_analogy": true}, {"formula": "AgF2", "space_group": "Pbca", "share_of_atoms": 0.167, "formation_energy_eV_per_atom": -1.328, "structure_is_from": "the Materials Project"}], "energy_above_that_mixture_meV_per_atom": 66}, "structure": {"cell": {"a": 13.805, "b": 4.573, "c": 4.615, "beta": 104.61}, "sites": [["Ag", "4i", 0.2517, 0, 0.7008], ["Ac", "2a", 0, 0, 0], ["F", "4i", 0.0918, 0, 0.5754], ["F", "4i", 0.2005, 0, 0.1519], ["F", "4i", 0.4118, 0, 0.8511]], "relaxed_in": "r²SCAN", "before_relaxation": {"source": "a calculated one from the Alexandria database", "space_group": "C2/m", "cell": {"a": 14.115, "b": 4.654, "c": 4.661, "beta": 105.92}, "sites": [["Ag", "4i", 0.2505, 0, 0.7144], ["Ac", "2a", 0, 0, 0], ["F", "4i", 0.0899, 0, 0.5797], ["F", "4i", 0.1997, 0, 0.1653], ["F", "4i", 0.4116, 0, 0.8709]]}}, "notes_on_the_results": {"notes": ["Through its 6 F, Ag shares edges with 4 Ag and 4 Ac, and corners with 4 Ag (Ag–F–Ag 141 to 147°). Through its 10 F, Ac shares edges with 8 Ag and 4 Ac."]}, "run_times": {"relaxation_and_ground_state": ["The learned potential PET-MAD, first guess at the structure, which DFT may not use (9 atoms): 13 s on 4 vCPUs (AMD EPYC).", "r²SCAN single point, 7 runs (9 atoms): from 9 s (147 k-points, light settings) to 37 s (160 k-points, spin-polarised, light settings) on 4 vCPUs (Intel Xeon), summing to 3.3 min.", "r²SCAN single point, 15 runs (spin-polarised): from 15 s (18 atoms, 80 k-points, light settings) to 1.7 min (18 atoms, 384 k-points) on 16 vCPUs (Intel Xeon), summing to 9.8 min.", "r²SCAN relaxation, 6 runs (spin-polarised): from 3.5 min (9 atoms, 280 k-points, 11 steps) to 17 min (36 atoms, 64 k-points, 8 steps) on 16 vCPUs (Intel Xeon), summing to 56 min.", "r²SCAN single point with band energies, 2 runs (9 atoms, 768 k-points, spin-polarised): 31 s (bands at 28 k-points) and 1.8 min (bands at 432 k-points) on 16 vCPUs.", "r²SCAN single point with density of states (9 atoms, 147 k-points, 1,176-point k-mesh for the density of states, spin-polarised): 49 s on 16 vCPUs (Intel Xeon).", "r²SCAN+SOC single point with density of states (9 atoms, 147 k-points, 1,176-point k-mesh for the density of states): 3.9 min on 16 vCPUs (Intel Xeon).", "Together these used 20 vCPU-hours."]}}